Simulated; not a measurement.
{"formula": "SnNbF7", "space_group": "P2_1/m", "property": "one free layer's structure and bands, and the energy to peel it off the crystal", "method": {"name": "r²SCAN+rVV10, with HSE06 for the gap that is marked so", "program": "dft", "known_error": "In our tests its exfoliation energies lay within the wide scatter of measurements for three crystals and 35% under the one measurement for a fourth, the gaps of 11 monolayers were on average a fifth narrower than tunnelling spectra give on a substrate (which itself narrows them), and the ionisation energies of three dichalcogenides were within 0.15 eV of the usual values on a substrate, so that with the narrow gaps their affinities came out 0.4 to 0.6 eV too large, while wide-gap BN's ionisation energy was 1.5 eV too small. Those tests were all without HSE06."}, "notes": ["X lies along the layer's a, and Y along its b.", "The layer's other figures leave out spin–orbit coupling.", "The layer was relaxed with about 14 Å of vacuum between its images, keeping its symmetry, and wasn't tested for distortions or unstable vibrations. Its cell is converged to about 0.3% by its stress, with any steps made between relaxations in fixed cells.", "The space group and the ground state are the bulk crystal's, as are the sizes of the errors in the later notes, though their warnings about the method hold for the layer too.", "The remaining notes are on the crystal's structure and ground state.", "The gap of a halide in r²SCAN+rVV10 is typically 25 to 35% too narrow, by our tests."], "caution": "Some of these results are doubtful; see the notes after them.", "values": {"exfoliation_energy_meV_per_Å2": 29.7, "exfoliation_energy_meV_per_atom": 81, "exfoliation_energy_without_relaxing_the_layer_meV_per_Å2": 51.8, "layer_band_gap_eV": 3.99, "layer_gap_is_direct": null, "layer_least_direct_gap_eV": 4.06, "layer_least_direct_gap_at": "a point 0.5 of the way from Γ to X", "layer_band_gap_hse06_eV": 4.87, "layer_band_gap_with_spin_orbit_eV": 3.96, "layer_ionisation_energy_eV": 7.58, "layer_electron_affinity_eV": 3.59, "layer_magnetic_order": "none", "layer_thickness_between_outermost_nuclei_Å": 3.89, "layer_strain_when_freed_percent": {"least": -1.2, "greatest": -0.9}, "layer_spacing_in_the_crystal_Å": 4.87, "shortest_contact_between_layers_Å": 2.73}, "structure": {"free_layer": {"layer_group_in_its_standard_setting": "p2_1/m11", "cell": {"a": 6.651, "b": 7.197, "gamma": 90.0}, "columns": ["element", "x", "y", "height_Å"], "atoms": [["Sn", 0.1607, 0.75, -1.943], ["Sn", 0.8393, 0.25, 1.943], ["Nb", 0.3011, 0.25, -0.26], ["Nb", 0.6989, 0.75, 0.26], ["F", 0.498, 0.25, -1.563], ["F", 0.1851, 0.06, -1.498], ["F", 0.1851, 0.44, -1.498], ["F", 0.7252, 0.5549, -0.959], ["F", 0.7252, 0.9451, -0.959], ["F", 0.4237, 0.75, -0.793], ["F", 0.0126, 0.75, -0.137], ["F", 0.9874, 0.25, 0.137], ["F", 0.5763, 0.25, 0.793], ["F", 0.2748, 0.0549, 0.959], ["F", 0.2748, 0.4451, 0.959], ["F", 0.8148, 0.56, 1.498], ["F", 0.8148, 0.94, 1.498], ["F", 0.502, 0.75, 1.563]], "relaxed_in": "r²SCAN+rVV10"}, "bulk_crystal": {"cell": {"a": 4.877, "b": 7.264, "c": 6.731, "beta": 93.69}, "sites": [["Sn", "2e", 0.0503, 0.25, 0.1698], ["Nb", "2e", 0.5428, 0.25, 0.7015], ["F", "2e", 0.3773, 0.25, 0.4175], ["F", "2e", 0.404, 0.25, 0.9849], ["F", "2e", 0.8494, 0.25, 0.5447], ["F", "4f", 0.2014, 0.571, 0.1486], ["F", "4f", 0.3193, 0.0399, 0.6942]], "relaxed_in": "r²SCAN+rVV10", "starting_structure": "a guess, made by putting other elements into another crystal's structure, and relaxing or resizing it with learned potentials"}}, "ground_state": {"method": "r²SCAN+rVV10", "program": "dft", "energy_above_hull_meV_per_atom": 0, "magnetic_order": "none"}, "notes_on_the_results": {"notes": ["The layer's gap comes out indirect, with its valence top at Γ and its conduction bottom at X, but by under 0.1 eV, too little for the method to settle.", "In HSE06, by the DFT code, at the same positions and without spin–orbit coupling, the layer's gap is 4.87 eV, direct or nearly so. The crystal's gap in HSE06 is 4.42 eV.", "In the DFT code's r²SCAN+rVV10, the layer's gap is 3.96 eV with spin–orbit coupling and 3.99 eV without.", "The shortest contact between the crystal's layers is Sn–F, which may be partly a chemical bond, unlike those in the van der Waals crystals of our tests.", "The longer bonds between the layers would make the crystal count as three-dimensional if all were about 0.1 Å shorter, so calling it layered says little about how firmly the layers hold."]}, "run_times": {"this_property": ["r²SCAN+rVV10 single point, 5 runs (18 atoms, 96 k-points): 6 to 10 s each on 16 vCPUs (AMD EPYC), summing to 40 s.", "r²SCAN+rVV10 single point, 3 runs (18 atoms, cell with vacuum): from 16 s (9 k-points) to 34 s (16 k-points) on 4 vCPUs (AMD EPYC), summing to 71 s.", "r²SCAN+rVV10 relaxation in a fixed cell, 4 runs (18 atoms, 16 k-points, cell with vacuum): from 13 s (6 steps) to 19 s (7 steps) on 16 vCPUs (AMD EPYC), summing to 64 s.", "r²SCAN+rVV10 single point with band energies, 4 runs (18 atoms, cell with vacuum): from 14 s (12 k-points, bands at 33 k-points) to 23 s (16 k-points, bands at 56 k-points) on 16 vCPUs (AMD EPYC), summing to 71 s.", "HSE06 single point with band energies (18 atoms, 9 k-points, bands at 3 k-points, cell with vacuum): 25 s on 32 vCPUs (AMD EPYC).", "HSE06 single point with band energies (18 atoms, 24 k-points, bands at 3 k-points): 20 s on 16 vCPUs (AMD EPYC).", "r²SCAN+rVV10+SOC single point with band energies (18 atoms, 9 k-points, bands at 15 k-points, cell with vacuum): 45 s on 16 vCPUs (AMD EPYC).", "Together these used 82 vCPU-minutes."]}}